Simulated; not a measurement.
{"formula": "HfAuGa", "space_group": "F-43m", "property": "relaxed structure and formation energy", "method": {"name": "r²SCAN", "program": "our DFT code", "known_error": "On alloys and other crystals with few anions or none in our tests, it missed measured formation enthalpies by 0.05 eV per atom and volumes by 1.5% on average. Its competing phases and elements may have used one too. Put on one zero, their energies agreed within 0.13 meV per atom in nine of ten, but about one magnetic run in fifty ended in another state."}, "notes": ["A learned potential took the relaxation's first steps, and DFT finished it. No distortion of lower symmetry was looked for, except any that an order of spins or orbitals brings, so the crystal may be unstable against one.", "The values with spin–orbit coupling rest on a further run, with no atom moved. All the others leave it out. In our tests on six compounds, our DFT code and VASP differed by 0.01 eV per atom on average in the coupling's effect on the formation energy.", "The hull is built from a list of measured and predicted phases of these elements, in the same method. Most of those were relaxed by a learned potential and then loosely by DFT, which in a few left the potential's cell as it was.", "In our tests the cohesive energies of 22 transition metals missed by 0.4 eV per atom on average, and a compound carries its elements' errors in proportion.", "The formation energy is relative to hcp Hf, fcc Au and α-Ga.", "In an intermetallic compound, boride, carbide or silicide of a transition metal, the gap in r²SCAN can be too wide as well as too narrow.", "With spin–orbit coupling a gap in r²SCAN is usually too narrow, so it needn't be nearer the real one than the gap without."], "structure": {"cell": {"a": 6.225}, "sites": [["Hf", "4a", 0, 0, 0], ["Au", "4c", 0.25, 0.25, 0.25], ["Ga", "4b", 0.5, 0.5, 0.5]], "relaxed_in": "r²SCAN", "before_relaxation": {"source": "a calculated one from the Alexandria database", "space_group": "F-43m", "cell": {"a": 6.268}, "sites": [["Hf", "4a", 0, 0, 0], ["Au", "4c", 0.25, 0.25, 0.25], ["Ga", "4b", 0.5, 0.5, 0.5]]}}, "values": {"formation_energy_eV_per_atom": -0.571, "energy_above_hull_meV_per_atom": 15, "cohesive_energy_eV_per_atom": 4.78, "band_gap_eV": 0.71, "gap_is_direct": false, "least_direct_gap_eV": 1.16, "density_g_per_cm3": 12.26, "volume_Å3_per_atom": 20.1, "magnetic_order": "none", "formation_energy_with_spin_orbit_eV_per_atom": -0.62, "band_gap_with_spin_orbit_eV": 0.6, "least_direct_gap_with_spin_orbit_eV": 1.2, "dimensions_of_bonding": 3, "is_polar": false, "nearest_neighbours_Å": {"Au–Ga": 2.7, "Hf–Au": 2.7}, "neighbours": {"Hf": "4 Au at 2.70 Å and 6 Ga at 3.11 Å", "Au": "4 Ga at 2.70 Å and 4 Hf at 2.70 Å", "Ga": "4 Au at 2.70 Å and 6 Hf at 3.11 Å"}, "lowest_mixture_of_other_formulas": [{"formula": "HfAu2", "space_group": "I4/mmm", "share_of_atoms": 0.5, "formation_energy_eV_per_atom": -0.596, "structure_is_from": "the Materials Project"}, {"formula": "HfGa2", "space_group": "I4_1/amd", "share_of_atoms": 0.5, "formation_energy_eV_per_atom": -0.501, "structure_is_from": "the Materials Project"}], "energy_above_that_mixture_meV_per_atom": -23}, "notes_on_the_results": {"notes": ["The crystal lies 15 meV per atom above another structure of this formula, one from our own calculations in space group P6_3mc. That structure has a formation energy of −0.586 eV per atom and 18.2 Å³ per atom, and is listed with 6 atoms in its primitive cell. On its own mesh of k-points, that structure's gap is zero in r²SCAN.", "Another structure of this formula, one from the Materials Project in space group P-6m2, lies 3 meV per atom below the crystal, which counts as a tie, and its volume is about 10% smaller.", "No moments survive from a start with parallel spins.", "The band gap is indirect, from Γ to X. The least direct gap lies at X."]}, "run_times": {"relaxation_and_ground_state": ["The learned potential PET-MAD, first guess at the structure, which DFT may not use (3 atoms): 9 s on 4 vCPUs (AMD EPYC).", "Our DFT code, r²SCAN single point, 4 runs (3 atoms): from 5 s (6×6×6 k-mesh) to 9 s (6×6×6 k-mesh, spin-polarised) on 4 vCPUs (AMD EPYC), summing to 27 s.", "Our DFT code, r²SCAN relaxation (3 atoms, 7×7×7 k-mesh, 4 steps): 7 s on 4 vCPUs (AMD EPYC).", "Our DFT code, r²SCAN single point with band energies, 3 runs (3 atoms, 7×7×7 k-mesh): from 5 s (bands at 12 k-points) to 8 s (bands at 73 k-points) on 4 vCPUs (AMD EPYC), summing to 18 s.", "Our DFT code, r²SCAN+SOC single point with band energies, 2 runs (3 atoms, 6×6×6 k-mesh): 6 s (bands at 10 k-points) and 8 s (with a search for the band edges over many further k-points) on 4 vCPUs (AMD EPYC).", "Together these used 5.0 vCPU-minutes."]}}